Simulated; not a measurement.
{"title": "CH₂F₂ breaking the Si–N back bond of (*N)₂SiF₂, on β-Si₃N₄(0001) with 6.0 NH₂ and 6.0 NH per nm² (after 1 HF)", "sort": "cleavage of a back bond", "process": "chemical etching, by neutral molecules or atoms in a vacuum, with no ions, light or solvent", "equation": "(*N)₂SiF₂ + CH₂F₂(g) → (*N)SiF₃ + *N(CH₂F)", "notation": "A star marks an atom that is bound to the rest of the solid, a dot a dangling bond, and (g) one molecule or atom in the gas.", "surface": "β-Si₃N₄(0001) with 6.0 NH₂ and 6.0 NH per nm². On the reacting Si atom, F took the place of NH₂. The surface had already been through (*N)₂(*NH)SiF + HF(g) → (*N)₂SiF₂···*NH₂. Each earlier step gave the lowest such product that a search found, whatever its barrier. The reacting atom also has a dative bond to *NH₂, which the step's equation leaves out.", "molecules": ["CH₂F₂, difluoromethane"], "series": [{"series": "A molecule breaks one of a surface atom's bonds (the proton's relay: none; the surface: β-Si₃N₄(0001) with 6.0 NH₂ and 6.0 NH per nm²; the site: 1; the bond: to *N (a back bond); the atom's end groups: F₂; the atom's bonds to the solid: 2; the earlier steps: 1 × HF)", "what_changes": "the etchant", "here": "CH₂F₂"}, {"series": "A molecule breaks one of a surface atom's bonds (the etchant: CH₂F₂; the proton's relay: none; the atom's end groups: F₂; the atom's bonds to the solid: 2; the earlier steps: 1 × HF; the kind of bond: one to the solid)", "what_changes": "the surface and its site", "here": "β-Si₃N₄(0001) with 6.0 NH₂ and 6.0 NH per nm²; site 1; (*N)₂SiF₂; bond to *N (a back bond)"}, {"series": "A molecule breaks one of a surface atom's bonds (the etchant: CH₂F₂; the proton's relay: none; the surface: β-Si₃N₄(0001) with 6.0 NH₂ and 6.0 NH per nm²; the site: 1; the atom's end groups at first: F; the kind of bond: one to the solid; the earlier steps' gas: HF)", "what_changes": "the number of earlier steps on that atom", "here": "1, (*N)₂SiF₂, bond to *N (a back bond)"}], "method": {"slab": "The slab was cut from the bulk crystal, with five atomic planes. Its lowest layers are held at the bulk's places, and their cut bonds are capped with H. Its top was annealed with the learned potential PET-MAD-S 1.6, and r²SCAN+rVV10 then chose among several forms. For this record DFT relaxed all but the 60 held atoms of the slab's 159 (Si₄₅N₆₈H₄₄F₂), in a periodic cell of 13.16 by 13.16 Å at 120° (1.50 nm²) that is 25 Å high.", "dft": "Plane-wave PAW DFT, with a cutoff of 570 eV (around which the plane waves fade out), the Γ point alone, Gaussian smearing of 0.01 eV and a dipole correction. Each gas is one molecule in a box, at the same cutoff. Structures were converged on r²SCAN+rVV10's own forces, to 0.03 eV/Å unless a doubt says otherwise, by our optimiser, in which a learned potential only chooses the next point. Each energy is then a single point with a search for lower electronic states, magnetic ones included. The values in HSE06-D3(BJ), rev-vdW-DF2 and RPBE are such single points on r²SCAN+rVV10's structures, and not those methods' own minima or saddles. RPBE has no dispersion term, so can put a state that dispersion binds, as it does a large adsorbed molecule, far too high.", "search": "Paths were searched with the potential PET-MAD (PET-MAD-S 1.6, learned from r²SCAN without spin), with D3(BJ) added. From 2 choices of reacting atoms it relaxed 175 poses with the bonds half made, tried to climb from 25 of them to saddles, and drove the bonds from 16 other starts, and found 6 paths, repeats included. One of the lowest paths was then tried in DFT. Each saddle has a negative curvature in DFT, and was followed down on both sides. A lower path, or another reaction altogether, may exist. Any barrier between the gas and the path's start wasn't searched for in DFT. Beside those counts, a second search from 34 new starts, with another learned potential, offered DFT no further path. The lowest product was also sought by a second search, from new starts.", "zero_point_terms": "They are harmonic, from the vibrations of 16 atoms at and around the reacting bonds, with all the others held.", "warnings": "The optimiser's points go through the program's interface for dynamics, which can warn of a trajectory's energy whenever the search jumps to an unrelated structure. A real change of electronic state at a given structure shows against its single point, and is then listed as a doubt."}, "known_errors": ["Where 17 saddles from the same search were set against experiments, mostly for small molecules on silicon and metals, r²SCAN+rVV10's energy from the gas was off by 0.38 eV on average (70% of their mean size), and too low in 16. Against seven measured activation energies of eliminations from silanes, halodisilanes and germanes in the gas, r²SCAN+rVV10 with zero-point terms was off by 0.18 eV on average (8%), and missed our mark on the changes between like reactions (0.28 eV off, or about 100% of their mean size). On those molecules ωB97M-V (7%) and CCSD(T) (5%) met our marks. The highest step of one atom's removal didn't predict the measured activation energies of eight whole etches of Si and SiO₂, and missed our mark. Three of those, all by halogens or their atoms, had a stage for which no path to a stable product was found, and the other five were off by 0.8 eV on average (about 80%).", "In a random 44 steps with a whole barrier, a harder search from another seed moved that by a mean 0.04 eV (3%), and lowered no highest saddle by over 0.05 eV, but in two it found only a barrier 0.3 or 0.5 eV (5 or 48%) higher. Of eight with a partial or stray path, it lowered one by 1.05 eV (75% of those barriers' mean). Of 11 with no barrier, it gave a saddle in one. ", "Energies are electronic ones, extrapolated to no smearing, with no zero-point, thermal or entropy terms and no spin–orbit coupling. They hold for this slab and coverage, and the slab's size wasn't varied for this case.", "A surface that earlier steps prepared may not be in its lowest form. "], "doubts": ["The crystal's own narrow channels run straight through the slab, to its held back."], "reacting_bonds": {"mechanism_searched": "The reacting Si atom gains F, and the N atom from which it parts gains CH₂F.", "site_and_mechanism": "directly", "bonds_to_form": ["Si85–F163", "N94–C160"], "bonds_to_break": ["F163–C160", "Si85–N94"]}, "outcome": "One saddle was found on the path.", "values": [{"quantity": "barrier", "definition": "The energy of the saddle less that of the adsorbed complex. The path itself starts 0.10 eV above the latter, and no barrier between those two was calculated.", "eV": {"r²SCAN+rVV10": 2.74, "HSE06-D3(BJ)": 3.17, "rev-vdW-DF2": 2.67, "RPBE": 3.31}, "agreement": "The slab's 3 methods with dispersion span 0.50 eV, or 18% of r²SCAN+rVV10's value.", "zero_point_term_to_add_eV": {"r²SCAN+rVV10": -0.04}}, {"quantity": "saddle's energy from the gas", "definition": "The energy of the saddle less that of the reactants apart. It's negative where the saddle lies below the gas's level.", "eV": {"r²SCAN+rVV10": 2.34, "HSE06-D3(BJ)": 2.82, "rev-vdW-DF2": 2.33, "RPBE": 3.29}, "agreement": "The slab's 3 methods with dispersion agree on the sign, and span 0.49 eV, or 21% of r²SCAN+rVV10's value. RPBE, without dispersion, has the same sign as r²SCAN+rVV10.", "zero_point_term_to_add_eV": {"r²SCAN+rVV10": -0.02}}, {"quantity": "reverse barrier", "definition": "The energy of the saddle less that of the path's end.", "eV": {"r²SCAN+rVV10": 2.55, "HSE06-D3(BJ)": 2.77, "rev-vdW-DF2": 2.3, "RPBE": 1.94}, "agreement": "The slab's 3 methods with dispersion span 0.47 eV, or 18% of r²SCAN+rVV10's value.", "zero_point_term_to_add_eV": {"r²SCAN+rVV10": -0.1}}, {"quantity": "adsorption energy", "definition": "The energy of the adsorbed complex less that of the reactants apart. It's negative where the gas binds, before it reacts. Only places near the reacting sites were searched.", "eV": {"r²SCAN+rVV10": -0.4, "HSE06-D3(BJ)": -0.35, "rev-vdW-DF2": -0.34, "RPBE": -0.02}, "agreement": "The slab's 3 methods with dispersion agree on the sign, and span 0.06 eV, or 15% of r²SCAN+rVV10's value.", "zero_point_term_to_add_eV": {"r²SCAN+rVV10": 0.03}}, {"quantity": "reaction energy", "definition": "The energy of the path's end less that of the reactants apart. It's negative where the step releases energy. The product is the minimum in which this path ends, and may not be the lowest.", "eV": {"r²SCAN+rVV10": -0.21, "HSE06-D3(BJ)": 0.05, "rev-vdW-DF2": 0.04, "RPBE": 1.36}, "agreement": "The slab's 3 methods with dispersion disagree on the sign, and span 0.26 eV, or 124% of r²SCAN+rVV10's value. RPBE, without dispersion, has the opposite sign to r²SCAN+rVV10.", "zero_point_term_to_add_eV": {"r²SCAN+rVV10": 0.08}}, {"quantity": "reaction energy to the lowest product found", "definition": "The same equation's energy, to the lowest product of a separate search over sites and conformers, which a learned potential proposed and DFT relaxed. No path to that product was calculated. This case's series take this value. Its route or site: directly. In it Si85 is bonded to F158, F157, F163, N79, N99 and N103; N94 is bonded to C160, Si91 and Si88; C160 is bonded to H161, H162, N94 and F164; F163 is bonded to Si85. The lowest product also has Si85–N103 formed, which its energy includes.", "eV": {"r²SCAN+rVV10": -0.5, "HSE06-D3(BJ)": -0.25, "rev-vdW-DF2": -0.27, "RPBE": 1.04}, "agreement": "The slab's 3 methods with dispersion agree on the sign, and span 0.25 eV, or 50% of r²SCAN+rVV10's value. RPBE, without dispersion, has the opposite sign to r²SCAN+rVV10."}], "rate_constants": {"about": "log₁₀ of rates in s⁻¹ over one saddle at one site, by harmonic transition-state theory. Each takes its method's energies, and r²SCAN+rVV10's quantum vibrations of the atoms that the zero-point terms cover, with those under 50 cm⁻¹ raised to that. The spread is that of the methods with dispersion. It isn't the whole error, since tunnelling, other paths, anharmonic motion and the other atoms' entropy are left out. None is given where a barrier is too low for the theory, or from a molecule that the method binds by under 3kT. They haven't been checked against measurements, and aren't rates of growth or etching.", "tables": [{"of": "From the gas over the saddle. It's for a free site and an ideal gas at 1 Torr, and holds while adsorbed molecules mostly desorb again. None is given where they would mostly fill the site.", "rates": [{"celsius": 25, "log10_per_second": {"r²SCAN+rVV10": -39.2, "HSE06-D3(BJ)": -47.3, "rev-vdW-DF2": -39.1, "RPBE": -55.3}, "spread_in_decades": 8.2}, {"celsius": 250, "log10_per_second": {"r²SCAN+rVV10": -22.1, "HSE06-D3(BJ)": -26.7, "rev-vdW-DF2": -22.0, "RPBE": -31.3}, "spread_in_decades": 4.7}, {"celsius": 600, "log10_per_second": {"r²SCAN+rVV10": -12.7, "HSE06-D3(BJ)": -15.5, "rev-vdW-DF2": -12.6, "RPBE": -18.2}, "spread_in_decades": 2.9}]}, {"of": "From the adsorbed complex over the saddle. The molecule can desorb instead, so this doesn't rank gases by how readily they react.", "rates": [{"celsius": 25, "log10_per_second": {"r²SCAN+rVV10": -34.8, "HSE06-D3(BJ)": -42.0, "rev-vdW-DF2": -33.7, "RPBE": null}, "spread_in_decades": 8.3}, {"celsius": 250, "log10_per_second": {"r²SCAN+rVV10": -15.2, "HSE06-D3(BJ)": -19.4, "rev-vdW-DF2": -14.7, "RPBE": null}, "spread_in_decades": 4.7}, {"celsius": 600, "log10_per_second": {"r²SCAN+rVV10": -4.8, "HSE06-D3(BJ)": -7.3, "rev-vdW-DF2": -4.4, "RPBE": null}, "spread_in_decades": 2.9}]}, {"of": "Backwards from the path's end over the saddle.", "rates": [{"celsius": 25, "log10_per_second": {"r²SCAN+rVV10": -28.3, "HSE06-D3(BJ)": -32.1, "rev-vdW-DF2": -24.1, "RPBE": -18.0}, "spread_in_decades": 8.0}, {"celsius": 250, "log10_per_second": {"r²SCAN+rVV10": -10.2, "HSE06-D3(BJ)": -12.4, "rev-vdW-DF2": -7.8, "RPBE": -4.3}, "spread_in_decades": 4.6}, {"celsius": 600, "log10_per_second": {"r²SCAN+rVV10": -0.5, "HSE06-D3(BJ)": -1.8, "rev-vdW-DF2": 1.0, "RPBE": 3.0}, "spread_in_decades": 2.8}]}]}, "states": {"about": "All of these are r²SCAN+rVV10's, unless a key names another method. An atom's number is its place in the cell, and a bonded neighbour is any atom within about 1.3 times the sum of the covalent radii, which at a saddle can be a mere contact. Energies count from the surface before the step, with any arriving gas far away. An imaginary wavenumber is from DFT's curvature along a direction that the optimiser's model gave, so its size is a lower limit. Stiff vibrations are the harmonic ones above 1300 cm⁻¹, of the atoms around the reacting bonds alone. A slab's gap and edges are those of the whole thin slab at its k-points, surface states and underside included, so they aren't the material's own. Where a molecule has no bound empty level, its LUMO is a state of its box. The dipole is the whole cell's, and is positive where its positive end is on top.", "in_order": [{"state": "the surface before the step", "is": "a minimum", "lengths_Å": {"Si85–N94": 1.73}, "stiff_vibrations_per_cm": [1310, 1628, 2920, 3137], "bonded_neighbours_Å": {"Si85": "F157 1.67, F158 1.70, N94 1.73, N79 1.83, N99 1.89", "N94": "Si91 1.73, Si85 1.73, Si88 1.73"}, "bader_charges_e": {"Si85": 3.28, "N94": -2.4}, "gap_eV": {"r²SCAN+rVV10": 3.89, "HSE06-D3(BJ)": 4.43}, "band_edges_from_the_vacuum_eV": {"r²SCAN+rVV10": {"highest_filled": -4.59, "lowest_empty": -0.7}, "HSE06-D3(BJ)": {"highest_filled": -5.19, "lowest_empty": -0.77}}, "dipole_e_Å": 0.47}, {"state": "the arriving gas", "is": "a molecule of CH₂F₂", "lengths_Å": {"F163–C160": 1.36}, "stiff_vibrations_per_cm": [1451, 1527, 3032, 3103], "bonded_neighbours_Å": {"C160": "H162 1.09, H161 1.09, F163 1.36, F164 1.36", "F163": "C160 1.36"}, "bader_charges_e": {"C160": 1.25, "F163": -0.67}, "homo_lumo_gap_eV": {"r²SCAN+rVV10": 8.46, "HSE06-D3(BJ)": 9.2}}, {"state": "the adsorbed complex", "is": "a minimum off the path, the lowest that was found with the gas whole, which may lie at another site", "energy_eV": -0.4, "lengths_Å": {"F163–C160": 1.37, "H162–F158": 2.14, "F164–H143": 2.24}, "stiff_vibrations_per_cm": [1319, 1451, 1533, 1629, 2886, 3045, 3131, 3161], "bonded_neighbours_Å": {"H143": "N139 1.01", "F158": "Si85 1.71", "C160": "H162 1.09, H161 1.09, F164 1.37, F163 1.37", "H162": "C160 1.09", "F163": "C160 1.37", "F164": "C160 1.37"}, "bader_charges_e": {"H143": 0.4, "F158": -0.88, "C160": 1.18, "H162": 0.14, "F163": -0.69, "F164": -0.68, "sum over the atoms from the gas": -0.02}, "gap_eV": {"r²SCAN+rVV10": 3.91, "HSE06-D3(BJ)": 4.44}, "dipole_e_Å": 0.54}, {"state": "the path's start", "is": "a minimum", "energy_eV": -0.3, "lengths_Å": {"Si85–F163": 3.7, "N94–C160": 4.01, "F163–C160": 1.36, "Si85–N94": 1.78}}, {"state": "the saddle", "is": "a saddle", "energy_eV": 2.34, "lengths_Å": {"Si85–F163": 1.8, "N94–C160": 2.44, "F163–C160": 2.15, "Si85–N94": 1.93}, "angles_deg": {"C160–F163–Si85": 107, "N94–Si85–F163": 84, "F163–C160–N94": 66, "Si85–N94–C160": 92}, "imaginary_wavenumber_per_cm": 252, "stiff_vibrations_per_cm": [1472, 1630, 3087, 3126, 3318, 3412], "bonded_neighbours_Å": {"Si85": "F158 1.69, F157 1.69, F163 1.80, N99 1.88, N79 1.89, N94 1.93", "N94": "Si91 1.77, Si88 1.78, Si85 1.93", "C160": "H161 1.08, H162 1.08, F164 1.30", "F163": "Si85 1.80"}, "bader_charges_e": {"Si85": 3.3, "N94": -2.14, "C160": 0.79, "F163": -0.81, "sum over the atoms from the gas": -0.34}, "gap_eV": {"r²SCAN+rVV10": 1.16, "HSE06-D3(BJ)": 2.02}, "dipole_e_Å": 0.45}, {"state": "the path's end", "is": "a minimum", "energy_eV": -0.21, "lengths_Å": {"Si85–F163": 1.68, "N94–C160": 1.45, "F163–C160": 3.97, "Si85–N94": 3.54}, "stiff_vibrations_per_cm": [1315, 1450, 1518, 1580, 2992, 3091, 3248, 3459], "bonded_neighbours_Å": {"Si85": "F158 1.65, F157 1.66, F163 1.68, N79 1.85, N99 1.90, N103 2.01", "N94": "C160 1.45, Si91 1.76, Si88 1.79", "C160": "H162 1.09, H161 1.10, F164 1.42, N94 1.45", "F163": "Si85 1.68"}, "bader_charges_e": {"Si85": 3.33, "N94": -1.88, "C160": 0.9, "F163": -0.88, "sum over the atoms from the gas": -0.6}, "gap_eV": {"r²SCAN+rVV10": 4.11, "HSE06-D3(BJ)": 4.62}, "dipole_e_Å": 0.35, "other_bonds_since_the_reactants": "Si85–N103 formed"}]}, "structures": {"about": "Positions in Å of the reacting groups and the atoms that hold them, with the vacuum along +z. The minima and saddles are r²SCAN+rVV10's. The slab is periodic in its plane, so two bonded atoms may be printed a cell apart.", "the path's start": "N79 1.90 1.34 11.61; Si85 1.53 2.02 13.19; Si88 3.85 4.00 13.02; Si91 1.16 5.13 13.01; N94 2.13 3.70 13.19; N99 -0.26 2.59 12.98; N103 2.22 -1.12 12.94; F157 2.79 1.50 14.20; F158 0.70 0.83 14.10; C160 1.33 2.34 16.89; H161 1.78 1.62 16.21; H162 1.37 2.07 17.94; F163 0.03 2.52 16.53; F164 1.97 3.54 16.73", "the saddle": "N79 1.88 1.37 11.67; Si85 1.37 1.94 13.40; Si88 3.88 3.97 13.01; Si91 1.17 5.14 13.05; N94 2.16 3.70 13.33; N99 -0.33 2.61 12.95; N103 2.31 -1.17 12.92; F157 2.69 1.27 14.21; F158 0.50 0.52 13.72; C160 2.30 3.83 15.76; H161 2.61 4.80 15.41; H162 2.90 2.93 15.70; F163 0.83 2.44 15.03; F164 1.50 3.88 16.79", "the path's end": "N79 1.96 1.26 11.52; Si85 1.04 0.77 13.05; Si88 3.89 4.08 13.07; Si91 1.13 5.41 13.15; N94 2.18 4.08 13.62; N99 -0.04 2.33 12.92; N103 2.07 -0.94 12.92; F157 2.26 1.31 14.05; F158 -0.07 0.00 12.12; C160 2.12 3.74 15.02; H161 2.16 4.62 15.67; H162 2.88 3.02 15.29; F163 0.26 0.28 14.45; F164 0.89 3.14 15.37"}, "run_times": ["r²SCAN+rVV10 relaxation, with the learned potential PET-MAD choosing the steps, 15 runs (157 to 164 atoms): 32 to 237 s each on 16 vCPUs (AMD EPYC, Intel Xeon, Intel Xeon 6975P-C, Intel Xeon Platinum 8259CL, Intel Xeon Platinum 8375C).", "r²SCAN+rVV10 single point, with a search for lower electronic states, 18 runs (157 to 164 atoms): 48 to 192 s each on 16 vCPUs (AMD EPYC, Intel Xeon).", "search for the lowest product with the learned potential PET-MAD and D3(BJ), 4 runs (159 to 164 atoms): 512 to 967 s each on 16 vCPUs (AMD EPYC).", "r²SCAN+rVV10 relaxation of a molecule in the DFT code, with the learned potential PET-MAD choosing the steps, 2 runs (2 to 5 atoms): 11 to 29 s each on 8 vCPUs (AMD EPYC).", "r²SCAN+rVV10 single point of a molecule in the DFT code, with a search for lower electronic states, 2 runs (2 to 5 atoms): 17 to 26 s each on 8 vCPUs (AMD EPYC).", "relaxations with the learned potential PET-MAD and D3(BJ) (159 atoms): 1,196 s on 8 vCPUs (AMD EPYC).", "search for the step's paths with the learned potential PET-MAD and D3(BJ) (164 atoms): 10,964 s on 16 vCPUs (AMD EPYC).", "starts for a second search with the learned potential PET-MAD and D3(BJ) (164 atoms): 580 s on 8 vCPUs (AMD EPYC).", "searches for saddles and their ends with a learned potential, and not DFT (164 atoms): 237 s on one shared H100.", "r²SCAN+rVV10 search for saddles and their ends in the DFT code, with the learned potential PET-MAD choosing the steps (164 atoms): 925 s on 16 vCPUs (Intel Xeon 6975P-C).", "first guesses at the step's saddles with the learned potential PET-MAD and D3(BJ) (164 atoms): 808 s on 16 vCPUs (AMD EPYC).", "relaxations with a learned potential, and not DFT (164 atoms): 63 s on one shared H100.", "checks of the proposed structures with the learned potential PET-MAD and D3(BJ) (164 atoms): 29 s on 8 vCPUs (AMD EPYC).", "rev-vdW-DF2 single point, with a search for lower electronic states, 2 runs (159 to 164 atoms): 32 to 62 s each on 16 vCPUs (AMD EPYC, AMD EPYC 9R45).", "RPBE single point, with a search for lower electronic states, 2 runs (159 to 164 atoms): 24 to 72 s each on 16 vCPUs (AMD EPYC, Intel Xeon).", "HSE06-D3(BJ) single point, with a search for lower electronic states (164 atoms): 380 s on 16 vCPUs (AMD EPYC 9755).", "ωB97M-V single point, with a search for lower electronic states (164 atoms): 2,506 s on 16 vCPUs (Intel Xeon).", "rev-vdW-DF2 single point of a molecule in the DFT code, with a search for lower electronic states (5 atoms): 11 s on 8 vCPUs (AMD EPYC).", "RPBE single point of a molecule in the DFT code, with a search for lower electronic states (5 atoms): 7 s on 8 vCPUs (AMD EPYC).", "HSE06-D3(BJ) single point of a molecule in the DFT code, with a search for lower electronic states (5 atoms): 12 s on 8 vCPUs (AMD EPYC).", "HSE06-D3(BJ) single point, with a search for lower electronic states (159 atoms): 19 s on one H200.", "rev-vdW-DF2 single points on 3 structures in the DFT code, with a search for lower electronic states (164 atoms): 131 s on 16 vCPUs (AMD EPYC).", "RPBE single points on 3 structures in the DFT code, with a search for lower electronic states (164 atoms): 209 s on 16 vCPUs (Intel Xeon).", "HSE06-D3(BJ) single points on 3 structures in the DFT code, with a search for lower electronic states (164 atoms): 912 s on 16 vCPUs (Intel Xeon).", "r²SCAN+rVV10 force constants by finite differences in the DFT code, 4 runs (159 to 164 atoms): 1,019 to 1,722 s each on 16 vCPUs (AMD EPYC 9755, Intel Xeon 6975P-C).", "r²SCAN+rVV10 force constants by finite differences in the DFT code (5 atoms): 101 s on 8 vCPUs (AMD EPYC)."]}